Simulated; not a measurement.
{"formula": "Cu4SiP8", "space_group": "I4_1/a", "property": "point defect", "of": {"defect": "Se on P's site", "site": ["P", "16f", 0.0886, 0.1356, 0.3715]}, "method": {"name": "DD-RSH-CAM supercell at one k-point, with the atoms held where r²SCAN left them after a search in PBEsol, and corrected for its size", "program": "VASP 6.6.1, with our DFT code for the band gap and the permittivities, our DFT code for the step to the valence-band top, and pydefect 0.10.1 for the correction", "known_error": "Seventeen donors' levels were 0.19 eV from measured ones on average, but the six deeper than 0.1 eV were 0.4 off and the worst 1.7. Any check of this hybrid's levels against measurement, here or in the notes, used r²SCAN's step from the supercell's highest filled level to the valence-band top. None was repeated with the hybrid's own step, which is used here. That step is calculated in our DFT code, and is taken to be the same in VASP."}, "notes": ["Charges from +1 to −1 were calculated, in a supercell of 78 atoms whose images lie 12.1 Å apart. There, at one mean-value k-point, away from Γ, VASP relaxed twelve defect structures with PBEsol, and then, with r²SCAN, the best at each charge that the defect held. A relaxation stops, often at its first step in the second functional, once it is predicted to gain under 4 meV more in the first or 8 meV in the second, and that gain is counted. One that runs out of steps may have up to 50 meV left. The size correction (after Kumagai and Oba) uses a static permittivity of 15.1 to 15.5 by axis. Of two sites it is on the one that is lowest at a charge of +1, by 0.54 eV in PBEsol. Its other charges were started only there, and on another site its levels may differ.", "Only the nearest neighbours are listed, so longer bonds may be left out.", "The remaining notes are on the crystal's structure and ground state.", "The gap in r²SCAN is typically 20 to 30% too narrow, by our tests."], "caution": "Some of these results are doubtful; see the notes after them.", "structure": {"origin_choice": 2, "cell": {"a": 12.182, "c": 5.7}, "sites": [["Cu", "16f", 0.0121, 0.0481, 0.6893], ["Si", "4a", 0, 0.25, 0.125], ["P", "16f", 0.0886, 0.1356, 0.3715], ["P", "16f", 0.1536, 0.4776, 0.1041]], "relaxed_in": "r²SCAN", "starting_structure": "a calculated one from the Materials Project"}, "values": {"host_band_gap_eV": 1.78, "stable_charges": [1, 0, -1], "transition_levels": [{"charges": "+1/0", "above_valence_band_eV": 1.29, "below_conduction_band_eV": 0.49}, {"charges": "0/-1", "above_valence_band_eV": 1.36, "below_conduction_band_eV": 0.42}]}, "ground_state": {"method": "r²SCAN", "program": "our DFT code", "energy_above_hull_meV_per_atom": 8, "magnetic_order": "none"}, "notes_on_the_results": {"notes": ["VASP then ran DD-RSH-CAM on three of the defect's structures and on the perfect cell, with the atoms held. Those are the states that were stable in r²SCAN or might become so, and the hybrid hasn't tested any other charge. The valence-band top is the perfect cell's highest level, moved by DD-RSH-CAM's own step from its k-point to the true top, and the gap of 1.8 eV is DD-RSH-CAM's by our DFT code. The step from the perfect cell's highest filled level to the valence-band top is 0.25 eV, by two DD-RSH-CAM runs in our DFT code on r²SCAN's structures: the perfect supercell at its one k-point, and the crystal's own cell on a k-mesh. Having only one k-point shifts that level, usually downwards through the exact exchange, and counting the step from it cancels that error. DD-RSH-CAM's share of exact exchange falls from 100% at short range to 7% at long range, which is the inverse of the crystal's electronic permittivity, and is half way between at 0.4 Å. In our tests DD-RSH-CAM gives Cu₂O its measured gap, but makes those of CuCl, CuBr and CuI 0.5 to 0.8 eV too wide.", "As the Fermi level rises through the gap, the defect's charge goes from +1 to 0, then −1. (+1/0) lies 1.29 eV above the valence-band top and 0.49 eV below the conduction-band bottom. (0/−1) lies 1.36 eV above the valence-band top and 0.42 eV below the conduction-band bottom.", "Counting from the valence-band top, the study from r²SCAN's energies, in HSE06's gap of 1.9 eV, has (+1/0) at 1.33 eV; (0/−1) at 1.55 eV. That puts (+1/0) 0.60 eV and (0/−1) 0.37 eV below HSE06's conduction-band bottom.", "At a charge of +1, it has 1 P at 2.31 Å, 1 Si at 2.39 Å and 2 Cu at 2.48 Å, where P had 1 P at 2.18 Å, 1 Si at 2.25 Å and 3 Cu at 2.30 to 2.58 Å (of which 1 Cu is now 2.86 Å away). At a charge of 0, with one unpaired electron and 69% of the atoms' spin on one P and one Se, it has 1 Si at 2.31 Å, 3 Cu at 2.39 to 2.78 Å and 1 P at 2.68 Å, where P had 1 P at 2.18 Å, 1 Si at 2.25 Å and 3 Cu at 2.30 to 2.58 Å. At a charge of −1, it has 1 Si at 2.27 Å and 3 Cu at 2.38 to 2.68 Å, where P had 1 P at 2.18 Å, 1 Si at 2.25 Å and 3 Cu at 2.30 to 2.58 Å (of which 1 P is now 3.10 Å away), and one P atom has moved 0.8 Å away from the defect's site.", "The charge 0 is stable by only 0.04 eV, which is within this method's error, so it may not be stable at all."]}, "run_times": {"this_property": ["Our DFT code, r²SCAN DFPT permittivity and Born charges with their ground state (26 atoms, 45 k-points, further k-points of its own for the field's response): 42 s on 16 vCPUs (AMD EPYC).", "Our DFT code, RPA@r²SCAN dielectric matrix at one q-point with its ground state (26 atoms, 3 k-points, 1,764 empty bands, 150 eV screening cutoff): 94 s on 16 vCPUs (AMD EPYC).", "Our DFT code, DD-RSH-CAM single point (26 atoms, 45 k-points): 4.3 min on 16 vCPUs (AMD EPYC).", "Our DFT code, DD-RSH-CAM's screened stand-in single point with band energies (26 atoms, 45 k-points, bands at 4 k-points): 6.2 min on 16 vCPUs (AMD EPYC).", "Our DFT code, r²SCAN single point (26 atoms, 24 k-points): 16 s on 4 vCPUs (AMD EPYC).", "Our DFT code, HSE06 single point with band energies (26 atoms, 45 k-points, bands at 4 k-points): 5.0 min on 16 vCPUs (AMD EPYC).", "Our DFT code, r²SCAN single point with band energies (26 atoms, 45 k-points, bands at 4 k-points): 15 s on 4 vCPUs (AMD EPYC).", "Our DFT code, r²SCAN DFPT Γ-point phonons, permittivity and Born charges with their ground state (26 atoms, 45 k-points, further k-points of its own for the field's response): 1.7 min on 16 vCPUs (AMD EPYC).", "pydefect, finite-size charge corrections, 14 runs: 2 to 3 s each on 4 vCPUs (AMD EPYC), summing to 30 s.", "Our DFT code, DD-RSH-CAM single point of the perfect supercell for the step to the valence-band top (78 atoms, 1 k-point): 43 s on 16 vCPUs (Intel Xeon).", "Our DFT code, DD-RSH-CAM single point with band edges for the step to the valence-band top (26 atoms, 45 k-points): 2.5 min on 16 vCPUs (Intel Xeon).", "Its runs, timed or not, include those on the perfect crystal, and the semilocal search for the defect's structures."]}}